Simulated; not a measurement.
{"formula": "CaCoO3", "space_group": "C2/c", "property": "magnetic ground state among collinear orders", "method": {"name": "r²SCAN+U (U = 2.3 eV on Co)", "program": "dft", "known_error": "On oxides and halides with a U in our tests, it told rightly whether a magnet has a net moment or is an antiferromagnet in 158 of 184, missed measured ordered moments by 0.3 μB on average, and gave an order to 10 of 11 that really have none. Its competing phases and elements may have used any of our builds. Put on one zero, their energies agreed within 0.13 meV per atom in nine of ten, but about one magnetic run in fifty ended in another state."}, "notes": ["The moments are spins alone, and a site's is that within a sphere whose radius is about 0.4 of its atom's shortest bond.", "A label such as O1 counts that element's sites, in the structure's order."], "caution": "Some of these results are doubtful; see the notes after them.", "structure": {"cell": {"a": 9.147, "b": 5.426, "c": 5.166, "beta": 123.7}, "sites": [["Ca", "4e", 0, 0.2399, 0.25], ["Co", "4c", 0.25, 0.25, 0], ["O", "4e", 0, 0.8136, 0.25], ["O", "8f", 0.225, 0.4395, 0.6958]], "relaxed_in": "r²SCAN+U (U = 2.3 eV on Co)", "starting_structure": "a calculated one from the Alexandria database"}, "values": {"magnetic_order": "antiferromagnetic", "kind_of_order_is_decided_in_this_method": false, "net_moment_μB_per_formula_unit": 0.0, "site_moments_μB": {"Co": [2.31, -2.31], "O1": [0.04, -0.04], "O2": [0.16, -0.16, 0.11, -0.11]}, "list_of_orders": [{"order": "parallel spins", "energy_meV_per_magnetic_atom": 0}, {"order": "the ground state's order (spins opposed in half of the Co–Co pairs at 3.74 Å, none at 3.81 Å, half at 5.32 Å and none at 5.42 Å)", "energy_meV_per_magnetic_atom": 10.5}, {"order": "spins opposed in half of the Co–Co pairs at 3.74 Å, half at 3.81 Å, all at 5.32 Å and none at 5.42 Å", "energy_meV_per_magnetic_atom": 34}, {"order": "spins opposed in half of the Co–Co pairs at 3.74 Å, none at 3.81 Å, half at 5.32 Å and all at 5.42 Å", "energy_meV_per_magnetic_atom": 35}, {"order": "spins opposed in all of the Co–Co pairs at 3.74 Å, all at 3.81 Å, none at 5.32 Å and none at 5.42 Å", "energy_meV_per_magnetic_atom": 152}]}, "ground_state": {"method": "r²SCAN+U", "program": "dft", "energy_above_hull_meV_per_atom": 115}, "notes_on_the_results": {"notes": ["By their coarse meshes of k-points, the list's energies can be several meV off.", "Another structure of this formula, one from Alexandria in space group P-1, lies 14 meV per atom below the crystal.", "The magnetic order is undecided, since the lowest states are too close to rank with confidence. One of them has a net moment of 3.0 μB per formula unit, and the values are for another. Spins are opposed in half of the Co–Co pairs at 3.75 Å and in none at 3.80 Å. The spins form (1 0 −1) layers 2.6 Å apart, two up and two down. The pairs that O bridges at over 140° are Co–O–Co at 3.75 Å (157°), half opposed; and Co–O–Co at 3.80 Å (159°), all parallel.", "This is the lowest state found from ten collinear starts. The list's distances and energies, per Co, are from rougher runs with fewer k-points, on the structure relaxed from parallel spins. With the two compared states relaxed and with the full k-points, this state lies 3.3 meV per Co below parallel spins. The list leaves out further states, from +36 up.", "In its magnetic order, a distortion shifts atoms by up to 0.06 Å, which is averaged out in the structure that is given. Before that averaging, Co has 6 O at 1.76 to 2.08 Å.", "The electrons with a U may settle in several states, and this is the lowest that a search found in this cell.", "The crystal comes out as a metal with its U, which suits insulators: a U favours moments, and an order of charges or orbitals that would open a gap can be missed."]}}